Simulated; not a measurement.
{"formula": "FeIr2Al4", "space_group": "R-3m", "property": "plasma frequency and Fermi velocity", "method": {"name": "r²SCAN", "program": "The DFT code and BoltzTraP2 26.3.1", "known_error": "In our tests on 28 metals, its plasma frequencies missed the measured ones by 13% in the median and were mostly too high, most of all in the magnets Fe and FeSn, at 1.7 and 2.6 times the measured."}, "notes": ["BoltzTraP2 interpolated the bands from 512 irreducible k-points. The sums over the Fermi surface are at 300 K, without spin–orbit coupling. The plasma frequency is Drude's, unscreened. All electrons are taken to have one mean free path λ, which isn't calculated. Correlations that make electrons heavier are left out.", "These are the figures of the magnetic order that is given, and can change much with that order.", "The remaining notes are on the crystal's structure and ground state.", "r²SCAN puts the magnetic metals Cr, Fe and Co too low in energy beside many of their compounds, so one that has been made can seem unstable, most of all where that element is among its competing phases.", "r²SCAN can give a metal moments that are too large, or that the real one lacks, and can choose the wrong order."], "structure": {"cell": {"a": 4.229, "c": 19.833}, "sites": [["Fe", "3a", 0, 0, 0], ["Ir", "6c", 0, 0, 0.2565], ["Al", "6c", 0, 0, 0.1298], ["Al", "6c", 0, 0, 0.3878]], "relaxed_in": "r²SCAN", "starting_structure": "a calculated one from the Alexandria database"}, "values": {"plasma_frequency_eV": 4.62, "rms_fermi_velocity_1e5_m_per_s": 5.81, "resistivity_times_mean_free_path_1e-16_ohm_m2": 15.4, "lowest_plasma_frequency_eV": 2.27, "highest_plasma_frequency_eV": 5.42, "resistivity_times_mean_free_path_along_best_axis_1e-16_ohm_m2": 11.3, "resistivity_times_mean_free_path_along_worst_axis_1e-16_ohm_m2": 55.9, "spin_polarisation_of_current_percent": 20}, "ground_state": {"method": "r²SCAN", "program": "dft", "energy_above_hull_meV_per_atom": 23, "magnetic_order": "ferromagnetic"}, "notes_on_the_results": {"notes": ["The plasma frequency is 5.42 eV in the ab plane and 2.27 along c, with a root mean square of 4.62.", "The resistivity times λ is 11.3 × 10⁻¹⁶ Ω m² in the ab plane and 55.9 along c, with a harmonic mean of 15.4.", "The mean plasma frequency is 3.58 eV for the majority spin and 2.92 eV for the minority spin, which add in squares. In these sums the two spins have 0.10 and 0.25 states per eV and atom, with root-mean-square velocities of 8.46 and 4.35 × 10⁵ m/s. With one relaxation time, the current's spin polarisation is 20%, in favour of the majority spin."]}, "run_times": {"this_property": ["r²SCAN single point with band energies, 5 runs (7 atoms, 864 k-points, spin-polarised): from 8 s (bands at 213 k-points) to 13 s (bands at 320 k-points) on 16 vCPUs (AMD EPYC), summing to 56 s.", "BoltzTraP2, band interpolation and Boltzmann transport, 3 runs (7 atoms, 10 bands): from 13 s (213 irreducible k-points) to 20 s (512 irreducible k-points) on 4 vCPUs (AMD EPYC), summing to 50 s.", "Together these used 18 vCPU-minutes."]}}